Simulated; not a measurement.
{"formula": "RbLiThCl6", "space_group": "P-31c", "property": "spin–orbit splittings at the band edges", "method": {"name": "r²SCAN with spin–orbit coupling", "program": "dft", "known_error": "In our tests on 11 semiconductors with no atom heavier than tellurium, r²SCAN's split-off energies were typically 5% under the measured ones (in Carrier and Wei, arXiv:cond-mat/0403409), while its gaps are usually too narrow, and its spin splittings have had only one test against measurement (Sakano et al., arXiv:1205.3005)."}, "notes": ["The bands, and so the gap, were made self-consistent with spin–orbit coupling, with no atom moved.", "The crystal has an inversion, which with time reversal keeps every level twofold, so no band's spins are split.", "The remaining notes are on the crystal's structure and ground state.", "The gap of a halide in r²SCAN+rVV10 is typically 25 to 35% too narrow, by our tests.", "With spin–orbit coupling a gap in r²SCAN+rVV10 is usually too narrow, so it needn't be nearer the real one than the gap without."], "values": {"r²SCAN_gap_without_the_coupling_eV": 5.36, "r²SCAN_gap_with_the_coupling_eV": 5.25, "valence_top_at": "M", "conduction_bottom_at": "Γ", "valence_spin_splitting_meV": 0, "valence_spin_splitting_coefficient_α_eV_Å": 0, "conduction_spin_splitting_meV": 0, "conduction_spin_splitting_coefficient_α_eV_Å": 0}, "structure": {"cell": {"a": 6.815, "c": 14.181}, "sites": [["Rb", "2b", 0, 0, 0], ["Li", "2c", "1/3", "2/3", 0.25], ["Th", "2d", "2/3", "1/3", 0.25], ["Cl", "12i", 0.012, 0.3758, 0.1431]], "relaxed_in": "r²SCAN+rVV10", "starting_structure": "a calculated one from the Alexandria database"}, "ground_state": {"method": "r²SCAN+rVV10", "program": "dft", "energy_above_hull_meV_per_atom": 57, "magnetic_order": "none"}, "notes_on_the_results": {"notes": ["Without the coupling, neither edge is a threefold level that lies clear of the other bands, so no split-off energy is given."]}, "run_times": {"this_property": ["r²SCAN single point, 2 runs (18 atoms): 14 s (32 k-points) and 38 s (75 k-points) on 4 vCPUs (Intel Xeon).", "r²SCAN single point with band energies, 2 runs (18 atoms, 32 k-points): 9 s (bands at 30 k-points) and 10 s (bands at 29 k-points) on 16 vCPUs (AMD EPYC).", "r²SCAN+SOC single point with band energies (18 atoms, 32 k-points, with a search for the band edges over many further k-points): 18 s on 16 vCPUs (Intel Xeon).", "Together these used 13 vCPU-minutes."]}}